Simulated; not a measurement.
{"formula": "CaMnF5", "space_group": "C2/c", "property": "refractive index and optical absorption", "method": {"name": "r²SCAN+U by independent particles, moved to HSE06's gap, without excitons, local fields, phonons or spin–orbit coupling", "program": "dft", "known_error": "We have no test on magnets, and in our tests on 54 other crystals with direct gaps over 1.2 eV, it missed the refractive index measured below the gap by 3% on average."}, "notes": ["In a magnet one shift for all transitions is crude, and those within an ion's own shell, which colour many such crystals, are missing.", "The onsets share the error of HSE06's gap. In our tests on 44 magnetic insulators of 3d metals, HSE06 missed the measured gap, mostly an edge of absorption, by 0.7 eV on average, and was usually too wide.", "Coordinates of k are in the reciprocal axes of the conventional cell.", "The remaining notes are on the crystal's structure and ground state.", "In our tests on five chlorides and bromides, the gap in r²SCAN with a U was up to 1.5 eV too narrow. We have tested no fluoride, whose gap may be several eV too narrow.", "r²SCAN+U can choose the wrong magnetic order, or give one to a crystal that really has none."], "structure": {"cell": {"a": 9.009, "b": 6.376, "c": 7.877, "beta": 116.19}, "sites": [["Ca", "4e", 0, 0.4552, 0.25], ["Mn", "4a", 0, 0, 0], ["F", "4e", 0, 0.0946, 0.25], ["F", "8f", 0.0104, 0.2971, 0.9682], ["F", "8f", 0.2253, 0.0163, 0.6167]], "relaxed_in": "r²SCAN+U (U = 1.7 eV on Mn)", "starting_structure": "a calculated one from the Materials Project"}, "values": {"refractive_index_at_long_wavelengths": 1.47, "electronic_permittivity": 2.17, "refractive_index_at_589_nm": 1.49, "refractive_index_at_589_nm_by_polarisation": {"along c": 1.44, "along b": 1.49, "perpendicular to the bc plane": 1.52}, "birefringence_at_long_wavelengths": 0.081, "birefringence_at_589_nm": 0.085, "abbe_number": 53, "onset_of_direct_absorption_at_1_per_μm_eV": 4.01, "onset_above_band_gap_eV": 0.16, "onset_of_direct_absorption_at_10_per_μm_eV": 6.62, "direct_absorption_at_589_nm_per_μm": 0, "efficiency_of_an_ideal_solar_cell_0.5_μm_thick_by_direct_absorption_percent": 0.0}, "ground_state": {"method": "r²SCAN+U", "program": "dft", "energy_above_hull_meV_per_atom": 0, "magnetic_order": "antiferromagnetic"}, "notes_on_the_results": {"notes": ["Every transition is moved up by 1.81 eV, which makes the least direct gap 4.00 eV, as in HSE06. The band gap in HSE06 is 3.86 eV, and without phonons nothing is absorbed between the two.", "The transition across r²SCAN+U's least direct gap, at the zone-boundary point k = (1, 0, −0.5), is forbidden or nearly so: its Kane energy 2|p|²/m is under 0.01 eV. No transition at that point up to 3.0 eV higher has a mean Kane energy of 1 eV.", "Some polarisation reaches 1 per μm at 4.00 eV, and each has done so by 6.34 eV. But they don't all reach it at once until 6.56 eV.", "Up to 11 eV, the mean ε₂, smoothed, has 5 peaks, of which the lowest in energy and the most prominent are 0.93 at 6.8 eV, 1.1 at 7.3 eV, 2.0 at 8.3 eV and 1.9 at 8.9 eV."]}, "run_times": {"this_property": ["HSE06 single point with band energies (14 atoms, 45 k-points, bands at 4 k-points, spin-polarised): 4.4 min on 16 vCPUs (AMD EPYC).", "r²SCAN+U single point with independent-particle optics, 2 runs (14 atoms, 192 k-points, spin-polarised): 38 s (1 k-point for the optics, 41 empty bands) and 14 min (64 empty bands) on 16 vCPUs.", "Together these used 5.1 vCPU-hours."]}}